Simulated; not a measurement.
{"formula": "BaPt4As6", "space_group": "C2/c", "property": "electronic permittivity and Born charges", "method": {"name": "HSE06 perturbation theory, with the ions held, on the structure from r²SCAN", "program": "dft", "known_error": "In our tests of HSE06 on 19 crystals without moments, the electronic permittivity was typically 2% from the measured one, and at worst 35% too low."}, "notes": ["The structure's stability wasn't tested in HSE06.", "The values leave out spin–orbit coupling."], "caution": "Some of these results are doubtful; see the notes after them.", "values": {"electronic_permittivity": null, "refractive_index": null, "principal_refractive_indices": null, "birefringence": null, "reflectance_below_the_gap": null, "electronic_polarisability_Å3_per_formula_unit": null, "electronic_permittivity_tensor": null, "born_charges_e": null}, "structure": {"cell": {"a": 8.756, "b": 8.383, "c": 12.067, "beta": 90.7}, "sites": [["Ba", "4e", 0, 0.1029, 0.25], ["Pt", "4a", 0, 0, 0], ["Pt", "4b", 0, 0.5, 0], ["Pt", "8f", 0.2144, 0.2071, 0.7503], ["As", "8f", 0.1143, 0.4787, 0.6916], ["As", "8f", 0.1319, 0.2461, 0.9458], ["As", "8f", 0.2496, 0.3722, 0.4447]], "relaxed_in": "r²SCAN", "starting_structure": "a calculated one from the Materials Project"}, "ground_state": {"method": "r²SCAN", "program": "dft", "energy_above_hull_meV_per_atom": 0, "magnetic_order": "none"}, "notes_on_the_results": {"notes": ["The numbers that follow are only as calculated, and are too unsure to count as results. The response to a field didn't converge with the k-points of our usual mesh, and no finer one was run.", "Electronic permittivity ε∞, with the ions held: 16.23 along b, and from 15.72 to 15.82 in the plane of a and c, with a mean of 15.92. Well below the gap and above the vibrations, the mean gives a refractive index of 3.990, and the birefringence is 0.063.", "Born charges in e, as means over directions, with their range over an element's sites: Ba +3.02, Pt −3.27 to −2.67, As +1.34 to +1.43.", "Where the gap without exact exchange is narrow or closed, as it is here, HSE06's electronic permittivity can be far off.", "The remaining notes are on the crystal's structure and ground state.", "In r²SCAN, a gap as narrow as this crystal's is often half the real one, or less."]}, "run_times": {"this_property": ["HSE06 single point (22 atoms, 18 k-points): 41 s on 16 vCPUs (AMD EPYC).", "HSE06 DFPT permittivity and Born charges with their ground state (22 atoms, 18 k-points): 36 min on 32 vCPUs (Intel Xeon).", "Together these used 20 vCPU-hours."]}}